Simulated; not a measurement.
{"formula": "Sc3TiAl8", "space_group": "R3m", "property": "relaxed structure and formation energy", "method": {"name": "r²SCAN", "program": "dft", "known_error": "On alloys and other crystals with few anions or none in our tests, it missed measured formation enthalpies by 0.05 eV per atom and volumes by 1.5% on average. Its competing phases and elements may have used any of our builds. Put on one zero, their energies agreed within 0.13 meV per atom in nine of ten, but about one magnetic run in fifty ended in another state."}, "notes": ["A learned potential took the relaxation's first steps, and DFT finished it. No distortion of lower symmetry was looked for, except any that an order of spins or orbitals brings, so the crystal may be unstable against one.", "The hull is built from a list of measured and predicted phases of these elements, in the same method. Most of those were relaxed by a learned potential and then loosely by DFT, which in a few left the potential's cell as it was.", "In our tests the cohesive energies of 22 transition metals missed by 0.4 eV per atom on average, and a compound carries its elements' errors in proportion.", "The states at the Fermi level are averaged over about 0.1 eV.", "A label such as Sc1 counts that element's sites, in the structure's order.", "The formation energy is relative to hcp Sc (ferromagnetic in r²SCAN, unlike the real metal; the moments lower that metal by about 40 meV per Sc atom), ω-Ti (lower in r²SCAN than its usual form) and fcc Al.", "Our list of phases has no other structure of this formula, so none was compared."], "caution": "Some of these results are doubtful; see the notes after them.", "structure": {"cell": {"a": 5.287, "c": 25.936}, "sites": [["Sc", "3a", 0, 0, 0], ["Sc", "3a", 0, 0, 0.1259], ["Sc", "3a", 0, 0, 0.5025], ["Ti", "3a", 0, 0, 0.6259], ["Al", "3a", 0, 0, 0.3134], ["Al", "3a", 0, 0, 0.8135], ["Al", "9b", 0.1664, 0.8336, 0.898], ["Al", "9b", 0.1672, 0.8328, 0.3956]], "relaxed_in": "r²SCAN", "before_relaxation": {"source": "a calculated one from the Alexandria database", "space_group": "R3m", "cell": {"a": 5.303, "c": 26.034}, "sites": [["Sc", "3a", 0, 0, 0], ["Sc", "3a", 0, 0, 0.1258], ["Sc", "3a", 0, 0, 0.5022], ["Ti", "3a", 0, 0, 0.6258], ["Al", "3a", 0, 0, 0.3133], ["Al", "3a", 0, 0, 0.8134], ["Al", "9b", 0.1664, 0.8336, 0.898], ["Al", "9b", 0.1672, 0.8328, 0.3954]]}}, "values": {"formation_energy_eV_per_atom": -0.485, "energy_above_hull_meV_per_atom": 30, "cohesive_energy_eV_per_atom": 4.28, "band_gap_eV": 0.0, "states_at_fermi_level_per_eV_per_atom": 0.42, "unenhanced_sommerfeld_coefficient_mJ_per_K2_per_mol_of_atoms": 0.99, "density_g_per_cm3": 3.16, "volume_Å3_per_atom": 17.44, "magnetic_order": "ferromagnetic", "kind_of_order_is_decided_in_this_method": false, "net_moment_μB_per_formula_unit": 0.24, "dimensions_of_bonding": 3, "is_polar": true, "nearest_neighbours_Å": {"Al–Al": 2.62, "Sc–Al": 3.05, "Ti–Al": 3.08}, "neighbours": {"Sc1": "12 Al (3 at 3.05 and 9 at 3.10 Å), 3 Ti at 3.23 Å and 1 Sc at 3.27 Å", "Sc2": "12 Al (3 at 3.10, 6 at 3.12 and 3 at 3.13 Å) and 4 Sc (3 at 3.25 and 1 at 3.27 Å)", "Sc3": "12 Al (6 at 3.10, 3 at 3.11 and 3 at 3.17 Å), 1 Ti at 3.20 Å and 3 Sc at 3.25 Å", "Ti": "12 Al (9 at 3.08 and 3 at 3.10 Å) and 4 Sc (1 at 3.20 and 3 at 3.23 Å)", "Al1": "6 Al at 2.62 Å, 3 Sc at 3.10 Å and 3 Ti at 3.10 Å [icosahedron]", "Al2": "6 Al at 2.67 Å and 6 Sc (3 at 3.10 and 3 at 3.11 Å) [icosahedron]", "Al3": "6 Al at 2.62 to 2.67 Å, 4 Sc (1 at 3.05, 2 at 3.10 and 1 at 3.13 Å) and 2 Ti at 3.08 Å [icosahedron]", "Al4": "6 Al at 2.62 to 2.67 Å, 1 Ti at 3.08 Å and 5 Sc (2 at 3.10, 2 at 3.12 and 1 at 3.17 Å) [icosahedron]"}, "lowest_mixture_of_other_formulas": [{"formula": "ScAl2", "space_group": "Fd-3m", "share_of_atoms": 0.75, "formation_energy_eV_per_atom": -0.53, "structure_is_from": "the Materials Project"}, {"formula": "TiAl2", "space_group": "I4_1/amd", "share_of_atoms": 0.25, "formation_energy_eV_per_atom": -0.471, "structure_is_from": "the Materials Project"}], "energy_above_that_mixture_meV_per_atom": 30}, "notes_on_the_results": {"notes": ["The relaxed crystal is itself among the listed phases, one from Alexandria.", "The magnetic order is undecided, since the lowest states are too close to rank with confidence. DFT often gives a metal weak moments that the real one lacks, so this one's may not be real."]}, "run_times": {"relaxation_and_ground_state": ["The learned potential PET-MAD, first guess at the structure, which DFT may not use (12 atoms): 12 s on 4 vCPUs (AMD EPYC).", "r²SCAN single point, 4 runs (12 atoms): from 10 s (196 k-points, light settings) to 23 s (196 k-points, spin-polarised, light settings) on 4 vCPUs (AMD EPYC), summing to 65 s.", "r²SCAN single point, 6 runs (spin-polarised): from 12 s (12 atoms, 512 k-points) to 36 s (24 atoms, 256 k-points) on 16 vCPUs (AMD EPYC), summing to 2.0 min.", "r²SCAN relaxation (12 atoms, 196 k-points, spin-polarised, 4 steps): 15 s on 16 vCPUs (AMD EPYC).", "r²SCAN single point, 2 runs (24 atoms, 100 k-points, spin-polarised, light settings): 54 to 86 s each on 16 vCPUs (AMD EPYC).", "r²SCAN single point with band energies (12 atoms, 512 k-points, bands at 150 k-points, spin-polarised): 28 s on 16 vCPUs (AMD EPYC).", "Together these used 86 vCPU-minutes."]}}